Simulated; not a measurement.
{"formula": "InAlSe2", "space_group": "I4/mcm", "property": "Seebeck coefficient against doping and temperature", "of": {"carriers": "holes"}, "method": {"name": "Boltzmann equation at a constant relaxation time, on r²SCAN's bands with spin–orbit coupling and without rVV10", "program": "The DFT code and BoltzTraP2 26.3.1", "known_error": "In our tests on six undoped semimetals at 300 K, it had the wrong sign in four, and missed the measured coefficients by 9 to 177 μV/K. In later tests with the DFT code on ScAs and WSi₂, whose bands overlap by over 1 eV, it had the right signs, and missed their small coefficients by up to 7 μV/K. Our only test on a doped crystal whose bands overlap by over 0.1 eV in r²SCAN was Cu₃SbSe₄, which is really a semiconductor, and there it missed measured coefficients by up to 340 μV/K."}, "notes": ["BoltzTraP2 interpolated the bands from 643 k-points that symmetry leaves distinct, and misses further points near the edges by about 5 meV.", "Each mass is that of one parabolic band with as many holes and the same conductivity or Seebeck coefficient. Those are of the holes alone, and count the undoped crystal's own among them.", "The values without an axis are for grains of all orientations side by side.", "While one sign of carrier conducts, the coefficient depends on how the relaxation time changes with energy, and not on its length. The second set of values has scattering in proportion to the density of states, which in doped crystals missed measurements by more, nearly always falling short, and sometimes had the wrong sign. Among undoped semimetals it had the measured sign in CoSi, NbP, NbAs, TaAs and ScAs, but on r²SCAN's bands not in Fe₂VAl.", "Doping only moves the Fermi level in the static crystal's bands, which is crude at 10²¹ per cm³. Phonon drag and polarons are left out, and whether the crystal can be so doped or so heated isn't calculated."], "caution": "Some of these results are doubtful; see the notes after them.", "values": {"net_doping_per_cm3": [1e+18, 1e+19, 1e+20, 1e+21], "seebeck_coefficient_microvolt_per_K": {"300 K": [-1, 0, 3, 32], "600 K": [0, 1, 9, 52], "900 K": [1, 2, 14, 62]}, "seebeck_coefficient_with_scattering_by_density_of_states_microvolt_per_K": {"300 K": [-19, -19, -15, -8], "600 K": [-46, -46, -39, -18], "900 K": [-63, -63, -61, -33]}, "seebeck_coefficient_by_axis_microvolt_per_K": {"a": {"300 K": [30, 30, 30, 26], "600 K": [54, 54, 57, 51], "900 K": [69, 70, 76, 73]}, "c": {"300 K": [-13, -13, -11, 37], "600 K": [-22, -22, -16, 53], "900 K": [-26, -25, -16, 54]}}, "conductivity_over_relaxation_time_1e18_per_ohm_m_s": {"300 K": [47, 47, 48, 89], "600 K": [49, 49, 50, 87], "900 K": [53, 53, 54, 85]}, "conductivity_over_relaxation_time_by_axis_1e18_per_ohm_m_s": {"a": {"300 K": [21, 21, 25, 63], "600 K": [21, 22, 25, 61], "900 K": [23, 23, 26, 59]}, "c": {"300 K": [100, 100, 93, 140], "600 K": [110, 100, 99, 140], "900 K": [110, 110, 110, 140]}}, "undoped_seebeck_coefficient_microvolt_per_K": {"300 K": -1, "600 K": 0, "900 K": 1}, "undoped_seebeck_coefficient_with_scattering_by_density_of_states_microvolt_per_K": {"300 K": -20, "600 K": -47, "900 K": -63}, "undoped_seebeck_coefficient_by_axis_microvolt_per_K": {"a": {"300 K": 30, "600 K": 54, "900 K": 69}, "c": {"300 K": -13, "600 K": -22, "900 K": -26}}, "undoped_conductivity_over_relaxation_time_1e18_per_ohm_m_s": {"300 K": 47, "600 K": 49, "900 K": 53}, "undoped_conductivity_over_relaxation_time_by_axis_1e18_per_ohm_m_s": {"a": {"300 K": 21, "600 K": 21, "900 K": 23}, "c": {"300 K": 100, "600 K": 110, "900 K": 110}}, "undoped_carriers_of_each_sign_per_cm3": {"300 K": 1.6e+20, "600 K": 1.7e+20, "900 K": 1.9e+20}, "fermi_level_below_the_valence_band_top_eV": {"300 K": [0.17, 0.18, 0.22, 0.46], "600 K": [0.16, 0.17, 0.21, 0.44], "900 K": [0.15, 0.15, 0.19, 0.42]}, "conductivity_mass_in_electron_masses": {"300 K": [0.39, 0.39, 0.41, 0.4], "600 K": [0.4, 0.41, 0.41, 0.42], "900 K": [0.41, 0.41, 0.42, 0.44]}, "seebeck_mass_in_electron_masses": {"300 K": [0.62, 0.62, 0.64, 1.6], "600 K": [0.7, 0.7, 0.76, 1.4], "900 K": [0.84, 0.85, 0.9, 1.3]}, "highest_power_factor_over_relaxation_time_1e10_W_per_m_K2_s": {"300 K": 8.9, "600 K": 23, "900 K": 33}, "doping_at_that_power_factor_per_cm3": {"300 K": 1e+21, "600 K": 1e+21, "900 K": 1e+21}, "seebeck_coefficient_at_that_power_factor_microvolt_per_K": {"300 K": 32, "600 K": 52, "900 K": 62}, "overlap_of_these_bands_eV": 0.61}, "structure": {"cell": {"a": 8.172, "c": 6.008}, "sites": [["In", "4c", 0, 0, 0], ["Al", "4b", 0, 0.5, 0.25], ["Se", "8h", 0.1608, 0.6608, 0]], "relaxed_in": "r²SCAN+rVV10", "starting_structure": "a calculated one from the Open Quantum Materials Database"}, "ground_state": {"method": "r²SCAN+rVV10", "program": "dft", "energy_above_hull_meV_per_atom": 0, "magnetic_order": "none"}, "notes_on_the_results": {"notes": ["The undoped crystal's own electrons and holes change the coefficient by 10 μV/K or more up to 10²¹ per cm³ at 300 K, up to 10²¹ at 600 K and up to 10²¹ at 900 K, and the second set's often at heavier doping and lower temperature too. Those values, of which some even have their sign reversed, hang on the overlap, and on giving electrons and holes the same relaxation time. r²SCAN can close a real gap. HSE06 gives these bands no gap.", "The bands have an overlap of 0.61 eV, against an overlap of 0.61 eV without spin–orbit coupling. A narrow gap or an overlap can change much with the method, and these results with it.", "Within 0.3 eV of their top, the valence bands have maxima at a point near k = (0, 0, 0.4) (2 valleys). Here k is in the reciprocal axes of the conventional cell. Valleys with a barrier of under 15 meV between them count as one.", "If the real crystal has a gap, even HSE06 may leave it too narrow or closed, since the structure was relaxed without one, which can move the bonds that set it.", "The undoped values hang on the overlap, and the coefficient above all on the assumption that electrons and holes have the same relaxation time. At 900 K the two sets disagree even in its sign, so the bands alone don't settle it.", "The highest power factor is sought among the dopings of 10¹⁷ to 10²¹ per cm³ that give the coefficient the carriers' own sign, and leave the Fermi level within 0.5 eV of the overlap. At 300, 600 and 900 K it is still rising at one of those limits. At 300, 600 and 900 K its coefficient is under 100 μV/K in size, so the carriers' own conduction of heat would leave a poor thermoelectric.", "The remaining notes are on the crystal's structure and ground state.", "An estimate puts this formula's other structure higher. It rests on a stored DFT result in the DFT code's r²SCAN, shifted by a fit to the scale of the DFT code's r²SCAN+rVV10. Only the shift depends on a structure that a learned potential relaxed."]}, "run_times": {"this_property": ["r²SCAN single point, 2 runs (8 atoms): 6 s (45 k-points) and 9 s (8×8×8 k-mesh) on 4 vCPUs (AMD EPYC).", "r²SCAN single point with band energies, 2 runs (8 atoms, 256 k-points): 8 s (bands at 146 k-points) and 12 s (bands at 354 k-points) on 16 vCPUs (AMD EPYC).", "r²SCAN single point with band energies, 2 runs (8 atoms, 256 k-points): 9 s (bands at 7 k-points) and 11 s (bands at 13 k-points) on 4 vCPUs (AMD EPYC).", "r²SCAN+SOC single point with band energies, 4 runs (8 atoms, 256 k-points): from 12 s (bands at 27 k-points) to 40 s (bands at 254 k-points) on 16 vCPUs (AMD EPYC), summing to 1.9 min.", "BoltzTraP2, band interpolation and Boltzmann transport (8 atoms, 4 bands, 643 irreducible k-points): 16 s on 4 vCPUs (AMD EPYC).", "BoltzTraP2, band interpolation and search for valleys (8 atoms, 4 bands, 643 irreducible k-points): 14 s on 4 vCPUs (AMD EPYC).", "Together these used 41 vCPU-minutes."]}}